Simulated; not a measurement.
{"formula": "Ni9Ga2As", "space_group": "P4/mmm", "property": "magnetic ground state among collinear orders", "method": {"name": "r²SCAN", "program": "dft", "known_error": "On metals of V to Ni other than oxides and halides in our tests, it told rightly whether a magnet has a net moment or is an antiferromagnet in 82 of 96, made strong magnets' net moments 14% too large on average, and gave moments to 13 of 22 that have no magnetic order. Its competing phases and elements may have used any of our builds. Put on one zero, their energies agreed within 0.13 meV per atom in nine of ten, but about one magnetic run in fifty ended in another state."}, "notes": ["The moments are spins alone, and a site's is that within a sphere whose radius is about 0.4 of its atom's shortest bond.", "A label such as Ni2 counts that element's sites, in the structure's order.", "Plain r²SCAN's moments in the antiferromagnetic metals that we tested were about right where the measured ones are large, but 1 to 2 μB too high where those are about 2 μB or less. Plain r²SCAN also gives moments, small or large, to many metals that have no magnetic order."], "caution": "Some of these results are doubtful; see the notes after them.", "structure": {"cell": {"a": 3.535, "c": 10.65}, "sites": [["Ni", "1a", 0, 0, 0], ["Ni", "2e", 0, 0.5, 0.5], ["Ni", "2g", 0, 0, 0.3326], ["Ni", "4i", 0, 0.5, 0.1665], ["Ga", "2h", 0.5, 0.5, 0.3354], ["As", "1c", 0.5, 0.5, 0]], "relaxed_in": "r²SCAN", "starting_structure": "a calculated one from the Alexandria database"}, "values": {"magnetic_order": "antiferromagnetic", "kind_of_order_is_decided_in_this_method": false, "net_moment_μB_per_formula_unit": 0.0, "site_moments_μB": {"Ni2": [0.37, -0.37], "Ni3": [0.34, -0.34], "Ni4": [0.27, -0.27]}, "list_of_orders": [{"order": "the ground state's order (spins opposed in 1/3 of the bridged Ni4–Ni4 pairs at 3.54 Å and none of the Ni3–Ni3 pairs at 3.56 Å)", "energy_meV_per_magnetic_atom": -2.8}, {"order": "parallel spins", "energy_meV_per_magnetic_atom": 0}, {"order": "spins opposed in 1/3 of the bridged Ni4–Ni4 pairs at 3.54 Å and all of the Ni3–Ni3 pairs at 3.56 Å (0.3 μB on only 3/4 of the Ni)", "energy_meV_per_magnetic_atom": 7.2}]}, "ground_state": {"method": "r²SCAN", "program": "dft", "energy_above_hull_meV_per_atom": 14}, "notes_on_the_results": {"notes": ["By their coarse meshes of k-points, the list's energies can be several meV off.", "The magnetic order is undecided, since the lowest states are too close to rank with confidence. One of them has a net moment of 1.7 μB per formula unit, and the values are for another. Spins are parallel out to 2.51 Å, and opposed in 1/5 of the Ni4–Ni4 pairs at 3.54 Å and in none of the Ni2–Ni4 pairs at 3.55 Å. DFT often gives a metal weak moments that the real one lacks, so this one's may not be real.", "This is the lowest state found from 22 collinear starts. The list's distances and energies, per magnetic atom, are from rougher runs with fewer k-points, on the structure relaxed from parallel spins. With the full k-points, and relaxed only where that promised a gain, this state lies 2.7 meV per magnetic atom below parallel spins. Relaxing this order promised next to no gain, so its structure is the one to which the parallel start relaxed. The list leaves out the state without moments, which lies at +11.7. The atoms that count as magnetic here are 8/9 of the Ni."]}}